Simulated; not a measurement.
{"material": "Mo₀.₂₅W₀.₇₅Se₂ on MoS₂", "family": "stacked monolayers of transition-metal dichalcogenides", "design": {"first": "MoS2", "second": "Mo0.25W0.75Se2"}, "what": "The band offsets of one monolayer on another. The barrier for an electron is the second sheet's conduction edge less the first's, and for a hole the first's valence edge less the second's. Where a sheet's two faces are of different elements, the one named last faces the other sheet. A polar sheet's free structure may be given either way up. No sheet's stability was tested. Structures are Cartesian, in Å.", "method": "Each free sheet is relaxed in r²SCAN+rVV10 within its structure type, after a rough relaxation in PBEsol. Its band edges against the vacuum are HSE06's, with r²SCAN's shift by spin–orbit coupling. A slightly strained common cell, relaxed in r²SCAN+rVV10, adds the dipole that joining makes. It stands for a twisted or incommensurate stack, on which the spacing and binding depend. The sheets' mixing of states and screening of each other are left out, as are excitons, and an alloy is one ordered cell. All is in VASP, without spin polarisation.", "check_against_measurements": {"summary": "Five measured barriers for electrons, all between dichalcogenides of Mo, W or Pt, were missed by 0.07 eV on average, and the difference between two that share a sheet by 0.13 eV, against 0.29 for predicting no change. Three are differences of excitons' energies that neglect their binding, so are probably too small (Baranowski 2017, Catanzaro 2023, Zhao 2024), one is converted from a valence offset (Li 2021, with Goryca 2019's gaps), and the only one from tunnelling spectra was missed by 0.26 eV (Zhang 2025). No polar sheet, no sheet of Zr, Hf or Pd, and no gap or binding energy was checked.", "properties": {"barrier for electrons": {"bar": "missed, with only five measured junctions and four independent changes, where it asks for six of each (their error in a change was 0.13 eV, against 0.29 for predicting none)", "least_change_taken_as_resolved": "0.3 eV"}}, "failed": {"barrier for holes": "an error in a change of 1.12 eV, against a bar of 0.35 and 1.07 for predicting no change, mostly through three doubtful measurements among nine"}}, "first": {"name": "MoS2", "formula": "MoS2", "structure_type": "trigonal prisms, like MoS₂", "edges_against_the_facing_vacuum_eV": {"r2SCAN": {"valence": -6.111, "conduction": -4.344}, "HSE06": {"valence": -6.361, "conduction": -4.207}, "HSE06_with_spin_orbit_shift": {"valence": -6.286, "conduction": -4.212}}, "edges_in_this_cell's_zone": ["K", "K"], "gap_eV": 2.074, "least_direct_gap_eV": 2.074, "vacuum_rise_from_far_to_facing_side_eV": 0.0, "before_relaxing": {"symbols": ["S", "Mo", "S"], "cell": [[3.1571, 0.0, 0.0], [-1.57855, 2.734129, 0.0], [0.0, 0.0, 17.153204]], "positions": [[-0.0, 1.822753, 7.0], [0.0, 0.0, 8.576602], [-0.0, 1.822753, 10.153204]]}, "relaxed": {"symbols": ["S", "Mo", "S"], "cell": [[3.174149, 0.0, 0.0], [-1.587075, 2.748894, 0.0], [0.0, 0.0, 17.111484]], "positions": [[-0.0, 1.832596, 7.0], [-0.0, 0.0, 8.555742], [-0.0, 1.832596, 10.111484]]}}, "second": {"name": "Mo0.25W0.75Se2", "formula": "MoW3Se8", "structure_type": "trigonal prisms, with the metals ordered in a 2×2 cell", "edges_against_the_facing_vacuum_eV": {"r2SCAN": {"valence": -5.37, "conduction": -3.743}, "HSE06": {"valence": -5.562, "conduction": -3.591}, "HSE06_with_spin_orbit_shift": {"valence": -5.36, "conduction": -3.618}}, "edges_in_this_cell's_zone": ["K", "K"], "gap_eV": 1.741, "least_direct_gap_eV": 1.741, "vacuum_rise_from_far_to_facing_side_eV": -0.0, "before_relaxing": {"symbols": ["Se", "Mo", "Se", "Se", "W", "Se", "Se", "W", "Se", "Se", "W", "Se"], "cell": [[6.7072, 0.0, 0.0], [-3.3536, 5.808606, 0.0], [0.0, 0.0, 17.349461]], "positions": [[-0.0, 1.936202, 7.0], [0.0, 0.0, 8.674731], [-0.0, 1.936202, 10.349461], [-1.6768, 4.840505, 7.0], [-1.6768, 2.904303, 8.674731], [-1.6768, 4.840505, 10.349461], [3.3536, 1.936202, 7.0], [3.3536, 0.0, 8.674731], [3.3536, 1.936202, 10.349461], [1.6768, 4.840505, 7.0], [1.6768, 2.904303, 8.674731], [1.6768, 4.840505, 10.349461]]}, "relaxed": {"symbols": ["Se", "Mo", "Se", "Se", "W", "Se", "Se", "W", "Se", "Se", "W", "Se"], "cell": [[6.612208, 0.0, 0.0], [-3.306104, 5.72634, 0.0], [0.0, 0.0, 17.330514]], "positions": [[-0.0, 1.909514, 7.0], [-0.0, 0.0, 8.665257], [-0.0, 1.909514, 10.330514], [-1.652416, 4.771583, 7.0], [-1.647469, 2.866394, 8.665257], [-1.652416, 4.771583, 10.330514], [3.306104, 1.90878, 7.003111], [-0.0, 5.719893, 8.665257], [3.306104, 1.90878, 10.327403], [1.652416, 4.771583, 7.0], [1.647469, 2.866394, 8.665257], [1.652416, 4.771583, 10.330514]]}}, "alignment": "type II, with electrons in MoS₂ and holes in Mo₀.₂₅W₀.₇₅Se₂, 1.20 eV apart", "barriers_from_first_into_second_eV": {"electron": 0.543, "hole": -0.875}, "stack": {"principal_strains": [[0.0004, 0.0004], [-0.0004, -0.0004]], "spacing_A": 3.483, "rigid_binding_meV_per_A2": 17.62, "rise_of_second_sheet_by_the_dipole_eV": -0.051, "before_relaxing": {"symbols": ["S", "Mo", "S", "S", "Mo", "S", "S", "Mo", "S", "S", "Mo", "S", "S", "Mo", "S", "S", "Mo", "S", "S", "Mo", "S", "S", "Mo", "S", "S", "Mo", "S", "S", "Mo", "S", "S", "Mo", "S", "S", "Mo", "S", "S", "Mo", "S", "Se", "Mo", "Se", "Se", "W", "Se", "Se", "W", "Se", "Se", "W", "Se", "Se", "Mo", "Se", "Se", "W", "Se", "Se", "W", "Se", "Se", "W", "Se", "Se", "Mo", "Se", "Se", "W", "Se", "Se", "W", "Se", "Se", "W", "Se"], "cell": [[11.44862, 0.0, 0.0], [-5.724311, 9.914795, 0.0], [0.0, 0.0, 23.780998]], "positions": [[-1.320995, 7.880991, 7.0], [-2.64199, 9.152118, 8.555742], [-1.320995, 7.880991, 10.111484], [1.761326, 7.118314, 7.0], [0.440331, 8.389442, 8.555742], [1.761326, 7.118314, 10.111484], [4.843646, 6.355638, 7.0], [3.522652, 7.626765, 8.555742], [4.843646, 6.355638, 10.111484], [7.925967, 5.592961, 7.0], [6.604973, 6.864089, 8.555742], [7.925967, 5.592961, 10.111484], [-0.440332, 4.830284, 7.0], [-1.761326, 6.101412, 8.555742], [-0.440332, 4.830284, 10.111484], [2.641989, 4.067608, 7.0], [1.320994, 5.338736, 8.555742], [2.641989, 4.067608, 10.111484], [5.72431, 3.304931, 7.0], [4.403315, 4.576059, 8.555742], [5.72431, 3.304931, 10.111484], [8.806631, 2.542255, 7.0], [7.485636, 3.813383, 8.555742], [8.806631, 2.542255, 10.111484], [0.440331, 1.779578, 7.0], [-0.880663, 3.050706, 8.555742], [0.440331, 1.779578, 10.111484], [3.522652, 1.016902, 7.0], [2.201658, 2.28803, 8.555742], [3.522652, 1.016902, 10.111484], [6.604973, 0.254225, 7.0], [5.283978, 1.525353, 8.555742], [6.604973, 0.254225, 10.111484], [3.962983, 9.406344, 7.0], [8.366299, 0.762677, 8.555742], [3.962983, 9.406344, 10.111484], [-4.403316, 8.643667, 7.0], [0.0, 0.0, 8.555742], [-4.403316, 8.643667, 10.111484], [1.264418, 5.126762, 16.780998], [0.31, 6.779863, 15.115741], [1.264418, 5.126762, 13.450484], [4.125473, 3.474931, 16.780998], [3.168933, 5.121816, 15.115741], [4.125473, 3.474931, 13.450484], [-1.598104, 3.474932, 16.777887], [3.168933, 1.828047, 15.115741], [-1.598104, 3.474932, 13.453595], [1.264419, 1.823101, 16.780998], [0.316445, 3.474931, 15.115741], [1.264419, 1.823101, 13.450484], [6.988729, 1.82183, 16.780998], [6.03431, 3.474932, 15.115741], [6.988729, 1.82183, 13.450484], [9.849783, 0.17, 16.780998], [8.893243, 1.816884, 15.115741], [9.849783, 0.17, 13.450484], [4.126207, 0.17, 16.777887], [3.168932, 8.43791, 15.115741], [4.126207, 0.17, 13.453595], [1.264418, 8.432965, 16.780998], [6.040755, 0.169999, 15.115741], [1.264418, 8.432965, 13.450484], [-4.459892, 8.431694, 16.780998], [0.31, 0.17, 15.115741], [-4.459892, 8.431694, 13.450484], [-1.598838, 6.779863, 16.780998], [-2.555377, 8.426748, 15.115741], [-1.598838, 6.779863, 13.450484], [4.126206, 6.779863, 16.777887], [-2.555378, 5.132979, 15.115741], [4.126206, 6.779863, 13.453595], [6.988729, 5.128033, 16.780998], [6.040754, 6.779863, 15.115741], [6.988729, 5.128033, 13.450484]]}, "relaxed": {"symbols": ["S", "Mo", "S", "S", "Mo", "S", "S", "Mo", "S", "S", "Mo", "S", "S", "Mo", "S", "S", "Mo", "S", "S", "Mo", "S", "S", "Mo", "S", "S", "Mo", "S", "S", "Mo", "S", "S", "Mo", "S", "S", "Mo", "S", "S", "Mo", "S", "Se", "Mo", "Se", "Se", "W", "Se", "Se", "W", "Se", "Se", "W", "Se", "Se", "Mo", "Se", "Se", "W", "Se", "Se", "W", "Se", "Se", "W", "Se", "Se", "Mo", "Se", "Se", "W", "Se", "Se", "W", "Se", "Se", "W", "Se"], "cell": [[11.44862, 0.0, 0.0], [-5.724311, 9.914795, 0.0], [0.0, 0.0, 23.929073]], "positions": [[-1.320626, 7.880748, 7.000682], [-2.641302, 9.153045, 8.55623], [-1.319471, 7.883328, 10.113724], [1.761114, 7.11869, 7.000813], [0.440901, 8.389534, 8.557659], [1.761858, 7.116271, 10.115263], [4.844411, 6.355711, 7.001588], [3.522895, 7.625823, 8.556441], [4.846579, 6.354016, 10.111157], [7.926455, 5.592801, 7.001819], [6.60608, 6.864136, 8.55609], [7.929481, 5.594532, 10.11297], [-0.439707, 4.830729, 7.000889], [-1.760302, 6.102094, 8.557209], [-0.440143, 4.831201, 10.116121], [2.642367, 4.068022, 7.002063], [1.321073, 5.338739, 8.557549], [2.6412, 4.067991, 10.115485], [5.724567, 3.304988, 7.001603], [4.403843, 4.575546, 8.5578], [5.725467, 3.305379, 10.115845], [8.806539, 2.541954, 7.001977], [7.48607, 3.813412, 8.558238], [8.806276, 2.541154, 10.11512], [0.439891, 1.779293, 7.000409], [-0.881231, 3.051158, 8.557133], [0.436986, 1.780018, 10.111163], [3.522646, 1.017387, 7.001764], [2.201, 2.288599, 8.557117], [3.520844, 1.019849, 10.112944], [6.604818, 0.254302, 7.002104], [5.284215, 1.525781, 8.558405], [6.604555, 0.253432, 10.115787], [3.96377, 9.406114, 7.000316], [8.366086, 0.76227, 8.557628], [3.962222, 9.402788, 10.110161], [-4.403095, 8.644458, 7.0], [-0.000422, 0.000116, 8.555451], [-4.402476, 8.64527, 10.106922], [1.264229, 5.126752, 16.928465], [0.310159, 6.779725, 15.261744], [1.264225, 5.127189, 13.593312], [4.125486, 3.474798, 16.928588], [3.167957, 5.121515, 15.262047], [4.125804, 3.474339, 13.594033], [-1.598, 3.474905, 16.925241], [3.169328, 1.827814, 15.262844], [-1.598032, 3.475182, 13.597609], [1.264274, 1.822761, 16.928835], [0.316525, 3.475109, 15.261938], [1.267491, 1.823063, 13.597376], [6.988618, 1.821839, 16.928499], [6.033999, 3.474621, 15.262758], [6.988177, 1.82262, 13.593497], [9.850023, 0.169881, 16.928905], [8.892552, 1.817716, 15.262669], [9.849875, 0.173274, 13.598675], [4.126199, 0.16973, 16.925398], [3.167857, 8.438514, 15.262901], [4.127649, 0.167936, 13.599221], [1.264389, 8.432573, 16.928559], [6.040947, 0.169834, 15.262413], [1.26318, 8.434201, 13.594186], [-4.460068, 8.431691, 16.929073], [0.310414, 0.170568, 15.263749], [-4.460809, 8.430234, 13.601195], [-1.59869, 6.779709, 16.928673], [-2.555162, 8.425902, 15.263089], [-1.599853, 6.777022, 13.59546], [4.126173, 6.779774, 16.925489], [-2.556194, 5.132505, 15.262367], [4.122912, 6.781523, 13.600666], [6.988548, 5.127817, 16.928746], [6.039666, 6.778932, 15.263293], [6.985549, 5.12584, 13.595982]]}}, "run_times": ["r²SCAN+rVV10 relaxation of a free sheet in VASP, on 10×10 k-points (3 atoms): 214 s on 16 vCPUs (AMD EPYC).", "r²SCAN and HSE06 bands of a free sheet in VASP, on 18×18 k-points (3 atoms): 207 s on 16 vCPUs (AMD EPYC).", "r²SCAN bands of a free sheet with spin–orbit coupling in VASP, on 36×36 k-points (3 atoms): 238 s on 16 vCPUs (AMD EPYC).", "r²SCAN+rVV10 relaxation of a free sheet in VASP, on 5×5 k-points (12 atoms): 1,247 s on 16 vCPUs (Intel Xeon).", "r²SCAN and HSE06 bands of a free sheet in VASP, on 6×6 k-points (12 atoms): 261 s on 60 vCPUs (Intel Xeon).", "r²SCAN bands of a free sheet with spin–orbit coupling in VASP, on 6×6 k-points (12 atoms): 199 s on 60 vCPUs (Intel Xeon).", "r²SCAN+rVV10 search for the stack's spacing in VASP, on 2×2 k-points (75 atoms): 1,374 s on 60 vCPUs (AMD EPYC).", "r²SCAN+rVV10 relaxation of the stack in VASP, on 2×2 k-points (75 atoms): 871 s on 60 vCPUs (AMD EPYC).", "r²SCAN+rVV10 energy and dipole of the stack in VASP, on 2×2 k-points (75 atoms): 1,043 s on 60 vCPUs (AMD EPYC).", "r²SCAN+rVV10 energy and dipole of the stack's lower sheet in VASP, on 2×2 k-points (39 atoms): 377 s on 60 vCPUs (AMD EPYC).", "r²SCAN+rVV10 energy and dipole of the stack's upper sheet in VASP, on 2×2 k-points (36 atoms): 342 s on 60 vCPUs (AMD EPYC)."]}